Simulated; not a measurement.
{"formula": "Sr2Rh2Sn", "space_group": "C2/c", "property": "electric field gradients and quadrupole couplings", "method": {"name": "r²SCAN", "program": "dft", "known_error": "In our tests on 74 crystals, 83 quadrupole couplings of various elements lay typically 10% from the measured ones, and within 25% four times in five, though small ones can be far off."}, "notes": ["The gradients are for atoms at rest. Vzz is the tensor's principal value of largest size. A coupling is the size of eQVzz/h, for the isotope's tabulated quadrupole moment Q (Stone, IAEA, INDC(NDS)-0833, 2021).", "Spin–orbit coupling is left out, which can move the gradients at and beside Sn. In our tests it moved some heavy elements' by next to nothing, and Bi's in Bi₂Se₃ by over half."], "caution": "Some of these results are doubtful; see the notes after them.", "values": {"sites": {"Sr": {"Vzz_1e21_V_per_m2": 7.35, "asymmetry": 0.94, "Vzz_axis": "at 87° to its shortest bond (to Rh)", "isotope": "87Sr", "quadrupole_coupling_size_MHz": 54.2, "highest_NQR_line_MHz": 8.35}, "Rh": {"Vzz_1e21_V_per_m2": -3.78, "asymmetry": 0.37}, "Sn": {"Vzz_1e21_V_per_m2": -9.37, "asymmetry": 0.15}}}, "structure": {"cell": {"a": 10.276, "b": 6.081, "c": 8.066, "beta": 103.13}, "sites": [["Sr", "8f", 0.146, 0.1366, 0.1439], ["Rh", "8f", 0.1394, 0.3532, 0.5061], ["Sn", "4e", 0, 0.6038, 0.25]], "relaxed_in": "r²SCAN", "starting_structure": "a calculated one from the Alexandria database"}, "ground_state": {"method": "r²SCAN", "program": "dft", "energy_above_hull_meV_per_atom": 0, "magnetic_order": "none"}, "notes_on_the_results": {"notes": ["At Rh and Sn, a coarser mesh of k-points may change the gradient by up to a quarter, or by 0.04 × 10²¹ V/m² where it is small.", "Where the asymmetry is near 1, Vzz's sign and axis say little."]}, "run_times": {"this_property": ["r²SCAN single point with electric field gradients, 2 runs (10 atoms): 22 s (784 k-points) and 47 s (1,680 k-points) on 16 vCPUs (AMD EPYC)."]}}